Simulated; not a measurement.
{"formula": "BeO", "space_group": "P6_3mc", "property": "the optical frequencies, with the atoms that move in each", "method": {"name": "lattice dynamics at Γ, starting from the crystal as relaxed in PBE", "program": "our DFT code", "run_in": "PBE", "as_run": ["Our DFT code calculated the vibrations at Γ by perturbation theory in PBE, for the relaxed crystal."], "in_general": "The harmonic frequencies at the zone centre of the primitive cell are calculated in the ground state's own method and magnetic order, for a metal or an insulator. They leave out the longitudinal shift, anharmonicity and the rest of the zone, so they can't show that a crystal is stable. Against 15 or more crystals' measurements, r²SCAN's and HSE06's highest frequency was typically 2 or 3% off, more if soft. Our DFT code gives the force constants, or VASP the forces on displaced atoms, from which our own scripts take them. The scripts impose the crystal's symmetry and the acoustic sum rule, and find the modes."}, "notes": ["Our DFT code calculated the vibrations at Γ by perturbation theory in PBE, for the relaxed crystal."], "structure": {"cell": {"a": 2.712, "c": 4.404}, "sites": [["Be", "2b", "1/3", "2/3", 0], ["O", "2b", "1/3", "2/3", 0.3778]], "relaxed_in": "PBE", "starting_structure": "a measured one from the Crystallography Open Database"}, "values": {"lowest_optical_vibration_at_Γ_in_cm⁻¹": 327, "highest_vibration_at_Γ_without_the_longitudinal_shift_in_cm⁻¹": 860}, "notes_on_the_results": {"notes": ["Optical vibrations at Γ in cm⁻¹, each with the element that has the largest share of its kinetic energy: 327 (×2, 68% O), 664 (64% Be), 665 (×2, 68% Be), 695 (94% O), 705 (×2, 64% Be), 860 (94% Be). In a polar crystal these are the transverse frequencies.", "Each element's frequency in cm⁻¹, if one of its atoms moved in every primitive cell, all in step, with the other atoms held, as a root mean square over sites and directions: Be 620 and O 491. That leaves out the forces between an atom and its own copies, the nearest 2.7 Å away, so an atom that moved alone could be far faster. The root mean square of all the frequencies at Γ, with the three acoustic ones as zero, is 559 cm⁻¹."]}, "run_times": {"this_calculation": ["Our DFT code, PBE DFPT Γ-point phonons with their ground state (4 atoms, 405 k-points): 10 s on 4 vCPUs (Intel Xeon)."]}}